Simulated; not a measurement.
{"formula": "SrCaP2", "space_group": "P-62m", "property": "doping limits", "method": {"name": "r²SCAN+rVV10 supercells of the charged native defects, at one k-point, corrected for their size, and set against HSE06's band edges", "program": "VASP 6.6.1, with our DFT code for the band edges and the permittivity, and pydefect 0.10.1 for the correction", "known_error": "Where two crystals' limits differed by 0.75 eV or more, the one with the lower value had reached the higher measured carrier density in 26 of 26 p-type pairs, mostly against three oxides, and 36 of 47 n-type ones, and in wide gaps the limits can be too hopeful by 0.7 eV or more."}, "notes": ["A limit is the Fermi level at which the first of these native defects costs nothing, and says nothing of whether a dopant dissolves or is shallow."], "caution": "The crystal's structure or ground state is in some doubt; see the notes after the results.", "structure": {"cell": {"a": 7.794, "c": 5.924}, "sites": [["Sr", "3f", 0.3618, 0, 0], ["Ca", "3g", 0.6927, 0, 0.5], ["P", "2e", 0, 0, 0.194], ["P", "4h", "1/3", "2/3", 0.3093]], "relaxed_in": "r²SCAN+rVV10", "starting_structure": "a calculated one, made by putting other elements into a structure from the Materials Project or the Crystallography Open Database and relaxing it with the learned potential PET-OMat"}, "values": {"host_band_gap_eV": 1.14, "p_type_limit_above_valence_band_eV": -0.73, "n_type_limit_below_conduction_band_eV": -0.03, "growth_for_these_limits": "the best for each doping", "are_only_lower_bounds": true}, "ground_state": {"method": "r²SCAN+rVV10", "program": "our DFT code", "energy_above_hull_meV_per_atom": 0, "magnetic_order": "none"}, "notes_on_the_results": {"notes": ["The limits are from vacancies of Sr, Ca and P; the vacancy of a whole P₂ group; interstitial Sr, Ca and P; the antisites Sr on P, Ca on P, P on Sr and P on Ca. Net charges are in brackets, with any spin. The elements' usual charges are no guide here, so each is taken with its electrons paired at growing charges of both signs, up to one that is too great for it, and beyond 4 only as far as its ions' full charges lead. One that involves only Sr or Ca keeps its usual charge, though. Unpaired electrons are tried where one of those states has a level for them. A listed state needn't be the defect's stable one anywhere in the gap, and at a high charge may include carriers that the host traps beside it. A defect that rebuilds its bonds in a way that wasn't calculated may cost less, which would make a limit too hopeful. No group was calculated as an interstitial. The supercell has 48 atoms, and its images lie 9.8 Å apart. There, at one mean-value k-point, away from Γ, VASP relaxed 138 defect structures with PBEsol, and then, with r²SCAN+rVV10, each defect's best at each charge that it held. A relaxation stops, often at its first step in the second functional, once it is predicted to gain under 4 meV more in the first or 8 meV in the second, and that gain is counted. One that runs out of steps may have up to 50 meV left. The size correction (after Kumagai and Oba) uses a static permittivity of 9.7 to 14.4 by axis.", "Aligned by the mean electrostatic potential, HSE06's valence-band top lies 0.24 eV below r²SCAN+rVV10's, and its conduction-band bottom 0.19 eV above r²SCAN+rVV10's, whose gap is 0.71 eV with the supercell's settings. The chemical potentials are bounded by the crystal's competing phases, calculated in our DFT code with r²SCAN+rVV10 at 0 K. Any lower form of its own formula is ignored.", "p-type limit: −0.73 eV, counted from the valence-band top into the gap, and so inside the band. Only with the Fermi level there would the P vacancy (+) cost nothing. This is in the growth that favours p-type doping most, with chemical potentials, counted from the elements at 0 K, of −2.01 eV for Sr, −2.06 eV for Ca and −0.52 eV for P, in equilibrium with solid CaP from the Materials Project and solid Sr₃P₄ from the Materials Project.", "In that growth, with the Fermi level at the valence-band top, the formation energies, in the order in which the donors would pin it, are 0.73 eV for the P vacancy (+), 2.34 eV for interstitial Ca (2+), 5.10 eV for the P₂ vacancy (4+), 1.30 eV for interstitial P (+), 4.07 eV for the P₂ vacancy (3+, spin 1/2), 3.04 eV for interstitial Sr (2+), 4.73 eV for Sr on P (3+), 4.86 eV for Ca on P (3+), 1.72 eV for P on Ca (+), 3.63 eV for the P₂ vacancy (2+), 1.96 eV for P on Sr (+), 4.70 eV for Ca on P (2+, spin 1/2), 4.80 eV for Sr on P (2+, spin 1/2), 2.56 eV for interstitial Ca (+, spin 1/2), 3.27 eV for interstitial Sr (+, spin 1/2), 3.80 eV for the P₂ vacancy (+, spin 1/2), 5.21 eV for Ca on P (+, spin 1) and 5.33 eV for Sr on P (+, spin 1). Where a defect costs more at a greater charge, by these energies it never takes that charge with the Fermi level in the gap. Around the P vacancy (+), its nearest P (at first 2.26 Å away) moves about 0.35 Å inwards.", "n-type limit: −0.03 eV, counted from the conduction-band bottom into the gap, and so inside the band. Only with the Fermi level there would interstitial P (3−) cost nothing. By HSE06's edges that is too near the edge to tell whether n-type doping is hindered. This is in the growth that favours n-type doping most, with chemical potentials, counted from the elements at 0 K, of −1.74 eV for Sr, −1.81 eV for Ca and −0.78 eV for P, in equilibrium with solid SrP from the Materials Project and solid Sr₂Ca₃P₄ (structure by analogy). The limit depends on how stable solid Sr₂Ca₃P₄ really is, for which only a predicted structure was used.", "In that growth, with the Fermi level at the conduction-band bottom, the formation energies, in the order in which the acceptors would pin it, are 0.10 eV for interstitial P (3−), 0.16 eV for the P vacancy (3−), 0.25 eV for interstitial P (4−, spin 1/2), 1.27 eV for P on Ca (5−), 1.21 eV for P on Ca (4−, spin 1/2), 1.75 eV for P on Sr (5−), 1.66 eV for P on Sr (4−, spin 1/2), 1.26 eV for P on Ca (3−), 1.14 eV for the Ca vacancy (2−), 1.75 eV for P on Sr (3−), 0.68 eV for interstitial P (−), 1.37 eV for the Sr vacancy (2−), 2.79 eV for the P₂ vacancy (4−), 1.46 eV for P on Ca (2−, spin 1/2), 2.62 eV for the P₂ vacancy (3−, spin 1/2), 0.88 eV for the P vacancy (−), 1.88 eV for P on Sr (2−, spin 1/2), 4.20 eV for Ca on P (3−), 4.49 eV for Sr on P (3−), 1.53 eV for the Ca vacancy (−, spin 1/2), 3.34 eV for the P₂ vacancy (2−), 1.88 eV for the Sr vacancy (−, spin 1/2), 3.94 eV for Ca on P (2−, spin 1/2), 4.02 eV for Sr on P (2−, spin 1/2), 2.38 eV for P on Ca (−), 2.48 eV for P on Sr (−), 3.52 eV for the P₂ vacancy (−, spin 1/2), 4.28 eV for Ca on P (−) and 4.33 eV for Sr on P (−). Where a defect costs more at a greater charge, by these energies it never takes that charge with the Fermi level in the gap. Interstitial P (3−) has 2 P at 2.16 Å, and 2 P atoms have moved 0.8 Å away from it.", "The P vacancy (3+), the P vacancy (2+), the P₂ vacancy (6+), the P₂ vacancy (5+), interstitial P (3+), interstitial P (2+), Sr on P (5+), Sr on P (4+), Ca on P (5+), Ca on P (4+), P on Sr (3+), P on Sr (2+), P on Ca (3+) and P on Ca (2+) are left out, since each doesn't hold that charge here, and takes electrons from the valence band or from distant atoms. Whether a defect holds a charge was tested only in PBEsol or r²SCAN, so a state that is left out might be held with the Fermi level between r²SCAN's band edge and HSE06's. The p-type limit lies beyond r²SCAN's own band edge, so such a state could pin the Fermi level sooner. Far inside a band, a charge state that wasn't calculated can form first. So may one that the defect doesn't hold at the band's edge. Such a limit can therefore be too hopeful, by up to about 1 eV.", "A self-trapped electron in the perfect crystal, which isn't counted here, costs nothing with the Fermi level at least 0.39 eV below the conduction-band bottom, so by this method it pins the Fermi level there first.", "The remaining notes are on the crystal's structure and ground state.", "At its size, the gap in r²SCAN+rVV10 is typically 20 to 40% too narrow, by our tests, and can be under half the real one."]}, "run_times": {"this_property": ["Our DFT code, r²SCAN single point, 2 runs (12 atoms): 8 s (36 k-points) and 18 s (175 k-points) on 4 vCPUs (AMD EPYC).", "Our DFT code, r²SCAN single point with band energies (12 atoms, 96 k-points, bands at 65 k-points): 12 s on 16 vCPUs (AMD EPYC).", "Our DFT code, r²SCAN single point with band energies, 2 runs (12 atoms, 96 k-points): 12 s (bands at 6 k-points) and 19 s (bands at 22 k-points) on 4 vCPUs (AMD EPYC).", "Our DFT code, HSE06 single point with band energies (12 atoms, 80 k-points, bands at 6 k-points): 1.9 min on 16 vCPUs (Intel Xeon).", "Our DFT code, r²SCAN single point with band energies (12 atoms, 80 k-points, bands at 4 k-points): 12 s on 4 vCPUs (Intel Xeon).", "Our DFT code, r²SCAN DFPT Γ-point phonons, permittivity and Born charges with their ground state (12 atoms, 96 k-points, further k-points of its own for the field's response): 1.7 min on 16 vCPUs (Intel Xeon).", "pydefect, finite-size charge corrections, 189 runs: 2 to 4 s each on 4 vCPUs, summing to 6.7 min.", "Its runs, timed or not, include those on the perfect crystal, and any on an element, but not those behind its hull of competing phases."]}}